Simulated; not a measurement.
{"formula": "Ba2La2MgTi3O12", "space_group": "P-3", "property": "effective masses", "method": {"name": "r²SCAN without spin–orbit coupling or phonons, as the bare bands' conductivity masses, averaged over each edge's carriers at 300 K", "program": "The DFT code and BoltzTraP2 26.3.1", "known_error": "We have no test on bands as narrow as its holes', whose masses depend strongly on the functional, and whose real carriers often hop as small polarons, while in our tests the electrons' masses of 12 semiconductors were 8% off HSE06's."}, "notes": ["A carrier's mass is the harmonic mean over directions.", "The distance to the next band is the least at one k-point, among the states within 0.1 eV of the edge.", "Values are capped at 50 mₑ. A heavier mass is only rough, and the interpolation's noise can make it far too light.", "The remaining notes are on the crystal's structure and ground state.", "The gap in r²SCAN is typically 20 to 30% too narrow, by our tests."], "caution": "Some of these results are doubtful; see the notes after them.", "values": {"electron_mass_mₑ": 1.8, "electron_masses_by_direction_mₑ": {"in the ab plane": 1.2, "along c": "over 50"}, "electron_density_of_states_mass_mₑ": 4.3, "effective_density_of_conduction_states_at_300_K_per_cm3": 2.2e+20, "conduction_bottom_at": "Γ", "distance_to_the_next_conduction_band_eV": 0.0, "hole_mass_mₑ": 4.6, "hole_masses_by_direction_mₑ": {"in the ab plane": 3.8, "along c": 7.5}, "hole_density_of_states_mass_mₑ": 4.8, "effective_density_of_valence_states_at_300_K_per_cm3": 2.6e+20, "valence_top_at": "Γ", "distance_to_the_next_valence_band_eV": 0.0}, "structure": {"cell": {"a": 5.627, "c": 27.26}, "sites": [["Ba", "2c", 0, 0, 0.3728], ["Ba", "2d", "1/3", "2/3", 0.2885], ["Ba", "2d", "1/3", "2/3", 0.5423], ["La", "2c", 0, 0, 0.1228], ["La", "2d", "1/3", "2/3", 0.0408], ["La", "2d", "1/3", "2/3", 0.7948], ["Mg", "1a", 0, 0, 0], ["Mg", "2d", "1/3", "2/3", 0.1638], ["Ti", "1b", 0, 0, 0.5], ["Ti", "2c", 0, 0, 0.2444], ["Ti", "2d", "1/3", "2/3", 0.4152], ["Ti", "2d", "1/3", "2/3", 0.6696], ["Ti", "2d", "1/3", "2/3", 0.9179], ["O", "6g", 0.001, 0.4963, 0.3729], ["O", "6g", 0.0116, 0.4368, 0.8774], ["O", "6g", 0.0955, 0.314, 0.2043], ["O", "6g", 0.1009, 0.7564, 0.9585], ["O", "6g", 0.1551, 0.3421, 0.7126], ["O", "6g", 0.1651, 0.8321, 0.4576]], "relaxed_in": "r²SCAN", "starting_structure": "a calculated one from the Materials Project"}, "ground_state": {"method": "r²SCAN", "program": "dft", "energy_above_hull_meV_per_atom": 9, "magnetic_order": "none"}, "notes_on_the_results": {"notes": ["Electrons, whose edge lies at Γ: 1.18 mₑ in the ab plane and over 210 along c, with a harmonic mean of 1.76. Their density-of-states mass, with all bands and valleys, is 4.26 mₑ. Three bands meet at the edge, to within 5 meV.", "A check of the slopes at some points suggests that the interpolation makes the electrons about 8% too heavy.", "The remaining notes are on the crystal's structure and ground state.", "The crystal's relaxation began in space group P-1 with 60 atoms in the primitive cell, and ended within 0.03 Å of the higher symmetry of space group P-3."]}, "run_times": {"this_property": ["r²SCAN single point with band energies, 6 runs (60 atoms, 16 k-points): from 40 s (bands at 50 k-points) to 4.1 min (bands at 320 k-points) on 16 vCPUs, summing to 14 min.", "BoltzTraP2, band interpolation and Boltzmann transport (60 atoms, 23 bands, 676 irreducible k-points): 34 s on 4 vCPUs (AMD EPYC).", "Together these used 3.8 vCPU-hours."]}}